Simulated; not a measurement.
{"formula": "Y2MgS3", "space_group": "I4/mmm", "property": "orbital make-up of the electronic states", "method": {"name": "r²SCAN, with Löwdin's projections of the states", "program": "our DFT code", "known_error": "In our tests on 61 crystals, our DFT code and VASP agreed within 0.05 eV on a centre and 1 point on a share nine times in ten, but another choice of orbitals often changes a share by 10 to 60% of itself, and typically moves a centre by 0.1 eV, or by 0.3 for an early metal's d and 0.7 for a metal's p."}, "notes": ["Our DFT code projects the states on free atoms' orbitals, made orthogonal by Löwdin's method, and our own script averages over energy, so counts and shares are approximate.", "A shell's centre is the mean energy of the middle 80% of its filled states, over all its element's atoms, and its marks are the means around their 10% and 90% points. Its count includes its share of the bonds, so a formally empty shell has one too.", "Energies are from the Fermi level, and states are counted down to −17 eV. A shell may have gaps between its marks, so its centre is a mean and needn't be a level. Weight in a distant band can pull a mark far out, and the centre too.", "Densities of states are of both spins, and are converged to about 5%, except beside narrow peaks and in dips. Those at the Fermi level are averaged over about 0.1 eV, so beside a steep edge they take in its tail.", "The rest of the states lies in shells that aren't named, such as most elements' outer s, or in no orbital, as between the atoms. Most metals' empty p shells aren't projected on, so their neighbours' counts and shares take in part of that weight.", "The d shell of Y is wide enough to take in part of the neighbours' states, so its weight in the filled states and at the Fermi level can be too high."], "caution": "The crystal's structure or ground state is in some doubt; see the notes after the results.", "structure": {"cell": {"a": 3.835, "c": 16.479}, "sites": [["Y", "4e", 0, 0, 0.3266], ["Mg", "2a", 0, 0, 0], ["S", "2b", 0, 0, 0.5], ["S", "4e", 0, 0, 0.1564]], "relaxed_in": "r²SCAN", "starting_structure": "a calculated one from the Alexandria database"}, "values": {"filled_shells": {"Y 4d": {"electrons_per_atom": 2.2, "centre_eV": null, "lower_mark_eV": null, "upper_mark_eV": -0.3}, "S 3p": {"electrons_per_atom": 4.9, "centre_eV": -5.16, "lower_mark_eV": -6.6, "upper_mark_eV": -3.9}}, "states_at_the_fermi_level_per_eV_per_atom": 0.25, "mean_states_per_eV_per_atom_in_ranges_from_the_fermi_level": {"−1.5 to 0 eV": 0.21, "−0.3 to 0 eV": 0.29, "0 to 0.3 eV": 0.23, "0 to 1.5 eV": 0.35}, "shares_at_the_fermi_level_percent": {"Y 4d": 78, "S 3p": 10, "the rest": 12}, "states_at_the_fermi_level_per_eV_per_atom_of_its_element": {"Y 4d": 0.58, "S 3p": 0.052}}, "ground_state": {"method": "r²SCAN", "program": "our DFT code", "energy_above_hull_meV_per_atom": 53, "magnetic_order": "none"}, "notes_on_the_results": {"notes": ["Part of Y 4d lies far down, among the s bands, which pull its lower mark down to −11.8 eV, and can pull its centre too, which comes out at −4.08 eV, so neither is given as a value.", "Within 1.5 eV of the Fermi level the density of states, per eV and atom and averaged over about 0.1 eV, is highest (0.51) at the upper end of that range. Within 1.5 eV of the Fermi level it is lowest (0.061) at the lower end of that range.", "The remaining notes are on the crystal's structure and ground state.", "Another structure of this formula, one from OQMD in space group P-3m1, lies 13 meV per atom below the crystal."]}, "run_times": {"this_property": ["Our DFT code, r²SCAN single point with density of states (6 atoms, 10×10×10 k-mesh, 18×18×18 k-mesh for the density of states): 7 s on 16 vCPUs (AMD EPYC)."]}}